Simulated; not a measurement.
{"formula": "Sr2V2O7", "space_group": "C2/m", "property": "electronic permittivity and Born charges", "method": {"name": "HSE06 perturbation theory, with the ions held, on the structure from r²SCAN", "program": "dft", "known_error": "In our tests of HSE06 on 19 crystals without moments, the electronic permittivity was typically 2% from the measured one, and at worst 35% too low."}, "notes": ["The indices and the reflectance, at normal incidence, hold well below the gap and above the vibrations, and the polarisability is by Clausius and Mossotti's relation. A single permittivity is a mean over directions, and the single index and the reflectance follow from the mean electronic permittivity. The principal indices are listed lowest first, and the birefringence is their spread.", "Tensors have x along a and y in the plane of a and b, and a Born tensor is that of the atom at its site's listed position, with a row for each direction of the field. An element's sites are numbered in the structure's order.", "The structure's stability wasn't tested in HSE06.", "The remaining notes are on the crystal's structure and ground state.", "In our tests on thirteen oxides of pentavalent V, the gap in r²SCAN was from 13% narrower than the measured one to 30% wider, and more often wider."], "caution": "The crystal's structure or ground state is in some doubt; see the notes after the results.", "structure": {"cell": {"a": 7.604, "b": 9.711, "c": 4.994, "beta": 101.29}, "sites": [["Sr", "4g", 0, 0.3012, 0], ["V", "4i", 0.2186, 0, 0.4168], ["O", "2c", 0, 0, 0.5], ["O", "4i", 0.3717, 0, 0.7096], ["O", "8j", 0.2408, 0.143, 0.2331]], "relaxed_in": "r²SCAN", "starting_structure": "a calculated one from the Alexandria database"}, "values": {"electronic_permittivity": 3.15, "refractive_index": 1.77, "principal_refractive_indices": [1.756, 1.764, 1.802], "birefringence": 0.046, "reflectance_below_the_gap": 0.078, "electronic_polarisability_Å3_per_formula_unit": 18.0, "electronic_permittivity_tensor": [[3.24, 0, 0.02], [0, 3.08, 0], [0.02, 0, 3.12]], "born_charges_e": [{"site": "Sr", "mean": 2.77, "tensor": [[2.69, 0, 0.14], [0, 2.83, 0], [0.14, 0, 2.78]]}, {"site": "V", "mean": 4.06, "tensor": [[4.62, 0, -0.15], [0, 3.73, 0], [-0.1, 0, 3.84]]}, {"site": "O1", "mean": -2.32, "tensor": [[-5.49, 0, 1.21], [0, -0.61, 0], [1.16, 0, -0.86]]}, {"site": "O2", "mean": -1.9, "tensor": [[-1.77, 0, -1.3], [0, -1.06, 0], [-1.17, 0, -2.86]]}, {"site": "O3", "mean": -1.89, "tensor": [[-1.4, -0.39, 0.36], [-0.24, -2.6, 1.26], [0.27, 1.32, -1.67]]}]}, "ground_state": {"method": "r²SCAN", "program": "dft", "energy_above_hull_meV_per_atom": 26, "magnetic_order": "none"}, "notes_on_the_results": {"notes": ["The remaining notes are on the crystal's structure and ground state.", "The crystal lies 26 meV per atom above another structure of this formula, in space group P4_1."]}, "run_times": {"this_property": ["HSE06 single point (11 atoms, 16 k-points): 9 s on 16 vCPUs (AMD EPYC).", "HSE06 DFPT permittivity and Born charges with their ground state (11 atoms, 16 k-points, further k-points of its own for the field's response): 34 s on 16 vCPUs (AMD EPYC).", "Together these used 11 vCPU-minutes."]}}